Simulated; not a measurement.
{"material": "Al0.75Sc0.25N with Zn on 2.08% of the cation sites and Si on 2.08% of the cation sites, stress-free", "series": ["Al0.75Sc0.25N with 1 X on cation sites and 1 Si on cation sites, in a cell of 48 formula units, stress-free: the element X changes", "Al0.75Sc0.25N with 1 Zn on cation sites and 1 X on cation sites, in a cell of 48 formula units, stress-free: the element X changes", "Al0.75Sc0.25N with n Zn on cation sites and n Si on cation sites, in a cell of 48 formula units, stress-free: the number n changes"], "method": "Plane-wave PAW DFT in our DFT code, with static nuclei, in a neutral periodic cell of 48 formula units, Al34Sc12SiZnN48. Structures were searched with the learned potential PET-MAD, which also proposed the steps, and relaxed on r²SCAN+rVV10's forces at the k-point (¼, ¼, ¼). Values in r²SCAN, PBEsol and LDA are each relaxed again in that functional, on its own lattice, and HSE06's are single points on the r²SCAN+rVV10 structures. Energies, gaps and charges are taken on four k-points that include Γ, after a search for lower electronic states, which also tries spin in the main method, and in the others if the gap is narrow. A gap is between the last filled and the first empty level there, a defect's included. The smooth cutoff is centred at 570 eV, or 510 eV in HSE06. The cell's size and c/a are free, and it keeps its hexagonal or cubic shape. The cations are in one fixed quasi-random arrangement. Coordinations are Hoppe's effective ones, with their weighted bond lengths. The layered structure is the wurtzite's own cell, relaxed with each column's mean buckling held at zero, so it needn't be a minimum. Rock salt and zinc blende have a quasi-random arrangement of their own. Two cells' levels are lined up by the mean electrostatic potential at their N atoms. There is no vibrational, surface or interface energy.", "known_errors": ["The checks against measurements give mean differences, for r²SCAN+rVV10 unless another method is named. Our marks were set beforehand. A value's is in brackets, and changes between compositions or stresses have to be within 50% of their size, with 80% going the right way.", "The lattice constant a, against AlScN and GaScN films: 0.8% off on 13 values (mark 1%); the changes are 31% off; 9 of 9 go the right way. This met our marks.", "The ratio c/a, against AlScN, AlBN, GaScN and ZnMgO films: 0.9% off on 20 values (mark 1.5%); the changes are 33% off; 12 of 12 go the right way. This met our marks.", "The HSE06 gap, against AlScN, AlBN, AlYN and ZnMgO films: 12% off on 13 values (mark 10%); the changes are 39% off; 7 of 8 go the right way. This missed our marks.", "The dopant's share past which rock salt is lower than wurtzite, against where it first appears in films: 33% off on 4 values (mark 25%). This missed our marks. It's 49% against 35 to 40% in AlScN, 37% against 58% in ZnMgO, and 19% against 30% in AlCrN.", "Other dopants weren't checked, nor the effects of vacancies or strain.", "VASP's r²SCAN+rVV10 differs by 1% on 7 energies (of 339 meV per formula unit on average).", "In undoped crystals, on 33 energies (of 350 meV per formula unit on average), the differences from the RPA are 3% for r²SCAN+rVV10, 5% for r²SCAN, 9% for PBEsol, 6% for LDA and 4% for HSE06.", "A doped cell's stress-free phases are searched twice, the second time harder. So a lower form may remain.", "Another quasi-random arrangement of the dopants changed 36 energies between phases by 5% on average, and 27 meV per formula unit at most."], "energy_over_the_wurtzite_phase_meV_per_formula_unit": {"layered hexagonal (held flat)": {"r²SCAN+rVV10": 122.4, "r²SCAN": 133.2, "PBEsol": 84.5, "LDA": 76.2, "HSE06": 120.7, "methods_agree_on_the_sign": "yes"}, "rock salt": {"r²SCAN+rVV10": 178.8, "r²SCAN": 223.7, "PBEsol": 95.3, "LDA": 74.7, "HSE06": 182.5, "methods_agree_on_the_sign": "yes"}, "zinc blende": {"r²SCAN+rVV10": 97.9, "r²SCAN": 97.2, "PBEsol": 91.2, "LDA": 94.1, "HSE06": 102.1, "methods_agree_on_the_sign": "yes"}}, "lowest_of_these": {"r²SCAN+rVV10": "wurtzite", "r²SCAN": "wurtzite", "PBEsol": "wurtzite", "LDA": "wurtzite", "HSE06": "wurtzite"}, "changes": {"from": "AlN with Sc on 25% of the cation sites, stress-free", "the layered hexagonal (held flat) phase's energy over the wurtzite phase's, in meV per formula unit": {"r²SCAN+rVV10": 10.8, "r²SCAN": 10.9, "PBEsol": 9.7, "LDA": 9.8, "HSE06": 11.0, "methods_agree_on_the_sign": "yes"}, "the rock salt phase's energy over the wurtzite phase's, in meV per formula unit": {"r²SCAN+rVV10": 21.1, "r²SCAN": 21.3, "PBEsol": 20.8, "LDA": 21.3, "HSE06": 22.2, "methods_agree_on_the_sign": "yes"}, "the zinc blende phase's energy over the wurtzite phase's, in meV per formula unit": {"r²SCAN+rVV10": -1.9, "r²SCAN": -1.7, "PBEsol": -2.2, "LDA": -2.4, "HSE06": -1.6, "methods_agree_on_the_sign": "too close to tell"}, "the wurtzite phase's gap, in eV": {"r²SCAN+rVV10": -0.25, "r²SCAN": -0.27, "PBEsol": -0.19, "LDA": -0.19, "HSE06": -0.21, "methods_agree_on_the_sign": "yes"}, "the wurtzite phase's last filled and first empty levels, in eV": {"HSE06": [0.29, 0.09]}}, "phases": {"wurtzite": {"search": "PET-MAD relaxed 51 starts, of which 51 kept this phase, and r²SCAN+rVV10 refined 2.", "r²SCAN+rVV10": {"a_A": 3.216, "c_A": 5.012, "c_over_a": 1.559, "mean_u": 0.3897, "least_and_most_buckling_of_a_column_A": [0.34, 0.63], "volume_per_cation_site_A3": 22.45, "by_element": {"Al": {"coordination": 4.0, "bond_A": 1.9, "bader_charge_e": 2.5}, "Sc": {"coordination": 4.0, "bond_A": 2.071, "bader_charge_e": 1.88}, "Zn": {"coordination": 4.0, "bond_A": 2.038, "bader_charge_e": 1.08}, "Si": {"coordination": 4.0, "bond_A": 1.789, "bader_charge_e": 3.13}, "N": {"coordination": 3.8, "bond_A": 1.927, "bader_charge_e": -2.33}}}, "r²SCAN": {"a_A": 3.219, "c_A": 5.025}, "PBEsol": {"a_A": 3.222, "c_A": 5.006}, "LDA": {"a_A": 3.197, "c_A": 4.958}, "gap_eV": {"r²SCAN+rVV10": 3.68, "r²SCAN": 3.7, "PBEsol": 3.24, "LDA": 3.21, "HSE06": 4.6}}, "layered hexagonal (held flat)": {"r²SCAN+rVV10": {"a_A": 3.393, "c_A": 4.251, "c_over_a": 1.253, "mean_u": 0.5, "least_and_most_buckling_of_a_column_A": [0.0, 0.0], "volume_per_cation_site_A3": 21.19, "by_element": {"Al": {"coordination": 4.6, "bond_A": 1.968, "bader_charge_e": 2.52}, "Sc": {"coordination": 4.9, "bond_A": 2.103, "bader_charge_e": 1.88}, "Zn": {"coordination": 4.3, "bond_A": 2.052, "bader_charge_e": 1.14}, "Si": {"coordination": 4.4, "bond_A": 1.843, "bader_charge_e": 3.14}, "N": {"coordination": 4.5, "bond_A": 1.993, "bader_charge_e": -2.34}}}, "r²SCAN": {"a_A": 3.397, "c_A": 4.258}, "PBEsol": {"a_A": 3.4, "c_A": 4.243}, "LDA": {"a_A": 3.374, "c_A": 4.203}, "gap_eV": {"r²SCAN+rVV10": 2.3, "r²SCAN": 2.32, "PBEsol": 1.89, "LDA": 1.84, "HSE06": 3.17}, "last_filled_and_first_empty_levels'_shifts_from_the_wurtzite_phase_eV": {"HSE06": [1.04, -0.4]}}, "rock salt": {"search": "PET-MAD relaxed 51 starts, of which 51 kept this phase, and r²SCAN+rVV10 refined 2.", "r²SCAN+rVV10": {"a_A": 4.172, "volume_per_cation_site_A3": 18.15, "by_element": {"Al": {"coordination": 5.9, "bond_A": 2.055, "bader_charge_e": 2.53}, "Sc": {"coordination": 5.9, "bond_A": 2.152, "bader_charge_e": 1.89}, "Zn": {"coordination": 5.7, "bond_A": 2.146, "bader_charge_e": 1.17}, "Si": {"coordination": 6.0, "bond_A": 1.962, "bader_charge_e": 3.1}, "N": {"coordination": 5.8, "bond_A": 2.073, "bader_charge_e": -2.35}}}, "r²SCAN": {"a_A": 4.177}, "PBEsol": {"a_A": 4.173}, "LDA": {"a_A": 4.138}, "gap_eV": {"r²SCAN+rVV10": 2.04, "r²SCAN": 2.07, "PBEsol": 1.59, "LDA": 1.52, "HSE06": 2.97}, "last_filled_and_first_empty_levels'_shifts_from_the_wurtzite_phase_eV": {"HSE06": [0.91, -0.72]}}, "zinc blende": {"search": "PET-MAD relaxed 51 starts, of which 51 kept this phase, and r²SCAN+rVV10 refined 2.", "r²SCAN+rVV10": {"a_A": 4.489, "volume_per_cation_site_A3": 22.62, "by_element": {"Al": {"coordination": 4.0, "bond_A": 1.905, "bader_charge_e": 2.48}, "Sc": {"coordination": 4.0, "bond_A": 2.064, "bader_charge_e": 1.86}, "Zn": {"coordination": 4.0, "bond_A": 2.033, "bader_charge_e": 1.04}, "Si": {"coordination": 4.0, "bond_A": 1.787, "bader_charge_e": 3.12}, "N": {"coordination": 3.8, "bond_A": 1.93, "bader_charge_e": -2.31}}}, "r²SCAN": {"a_A": 4.496}, "PBEsol": {"a_A": 4.493}, "LDA": {"a_A": 4.457}, "gap_eV": {"r²SCAN+rVV10": 2.85, "r²SCAN": 2.89, "PBEsol": 2.41, "LDA": 2.41, "HSE06": 3.61}, "last_filled_and_first_empty_levels'_shifts_from_the_wurtzite_phase_eV": {"HSE06": [0.12, -0.88]}}}, "r²SCAN+rVV10_structure_of_the_wurtzite_phase": {"cell_A": [[9.647, 0.0, 0.0], [0.0, 11.14, 0.0], [0.0, 0.0, 10.025]], "fractional_positions": {"Al": "0.9986 0.0040 0.0012; 0.1620 0.2509 0.0032; 0.9989 0.1642 0.2510; 0.1612 0.4106 0.2476; 0.9929 0.0019 0.5022; 0.1541 0.2532 0.5005; 0.9960 0.1696 0.7531; 0.1581 0.4130 0.7538; 0.0009 0.4981 0.9958; 0.1564 0.9202 0.2580; 0.9943 0.4981 0.5043; 0.1550 0.7527 0.5066; 0.9890 0.6648 0.7469; 0.1579 0.9200 0.7477; 0.3308 0.1729 0.2625; 0.5046 0.4108 0.2571; 0.5092 0.2491 0.4986; 0.3322 0.4958 0.0071; 0.5024 0.7478 0.9981; 0.5081 0.9207 0.2584; 0.5108 0.7503 0.5053; 0.5055 0.9125 0.7459; 0.8365 0.2476 0.9989; 0.6706 0.1627 0.2581; 0.6752 0.9980 0.5040; 0.8348 0.2514 0.5029; 0.6741 0.1661 0.7479; 0.6650 0.5024 0.9953; 0.8368 0.7491 0.9995; 0.8373 0.9194 0.2534; 0.6787 0.5017 0.5046; 0.8354 0.7503 0.5035; 0.6783 0.6708 0.7548; 0.8394 0.9163 0.7491", "Sc": "0.1537 0.7509 0.9926; 0.3306 0.9981 0.0080; 0.5030 0.2537 0.0029; 0.3329 0.9944 0.4830; 0.3284 0.1636 0.7363; 0.5032 0.4187 0.7380; 0.3303 0.6735 0.2434; 0.3262 0.4976 0.4840; 0.3315 0.6693 0.7429; 0.6733 0.9950 0.9946; 0.8371 0.4142 0.2458; 0.6713 0.6703 0.2427", "Zn": "0.0001 0.6669 0.2551", "Si": "0.8375 0.4167 0.7540", "N": "0.9992 0.0041 0.1924; 0.1642 0.2457 0.1947; 0.9948 0.1654 0.4423; 0.1438 0.4107 0.4359; 0.9958 0.0079 0.6913; 0.1467 0.2558 0.6886; 0.9990 0.1692 0.9427; 0.1661 0.4149 0.9435; 0.0118 0.4963 0.1797; 0.1626 0.7666 0.1935; 0.9973 0.6617 0.4612; 0.1448 0.9123 0.4454; 0.9895 0.4926 0.6994; 0.1466 0.7558 0.7002; 0.9814 0.6539 0.9330; 0.1546 0.9281 0.9344; 0.3328 0.0040 0.2279; 0.5027 0.2451 0.2134; 0.3300 0.1844 0.4551; 0.5196 0.4144 0.4514; 0.3331 0.9815 0.6931; 0.5151 0.2421 0.6879; 0.3231 0.1731 0.9444; 0.4989 0.4289 0.9425; 0.3342 0.4827 0.2044; 0.5016 0.7678 0.1849; 0.3325 0.6846 0.4604; 0.5213 0.9101 0.4458; 0.3142 0.4920 0.6885; 0.5195 0.7494 0.6931; 0.3400 0.6588 0.9577; 0.4991 0.9050 0.9328; 0.6694 0.0022 0.2033; 0.8332 0.2364 0.1877; 0.6738 0.1639 0.4491; 0.8342 0.4145 0.4524; 0.6733 0.0003 0.6971; 0.8344 0.2623 0.6967; 0.6795 0.1716 0.9338; 0.8330 0.4136 0.9336; 0.6560 0.4917 0.1817; 0.8390 0.7644 0.1848; 0.6718 0.6638 0.4521; 0.8352 0.9152 0.4451; 0.6957 0.5037 0.6980; 0.8336 0.7542 0.6930; 0.6698 0.6673 0.9465; 0.8505 0.9093 0.9364"}}, "run_times": ["one phase's search with PET-MAD, and its r²SCAN+rVV10 relaxations in our DFT code, 6 runs (96 atoms): 137 to 317 s each on 8 vCPUs (AMD EPYC, Intel Xeon).", "one route's r²SCAN+rVV10 relaxations and elastic bands in our DFT code, with starts and steps from PET-MAD (96 atoms): 1,207 s on 8 vCPUs (Intel Xeon).", "r²SCAN+rVV10 single points in our DFT code, with a search for lower electronic states and Bader charges (96 atoms): 963 s on 8 vCPUs (Intel Xeon).", "the phases, bands and saddle relaxed again in r²SCAN, in our DFT code, with steps from PET-MAD (96 atoms): 1,647 s on 8 vCPUs (Intel Xeon).", "r²SCAN single points in our DFT code, with a search for lower electronic states (96 atoms): 242 s on 8 vCPUs (AMD EPYC).", "the phases, bands and saddle relaxed again in PBEsol, in our DFT code, with steps from PET-MAD (96 atoms): 659 s on 8 vCPUs (Intel Xeon).", "PBEsol single points in our DFT code, with a search for lower electronic states (96 atoms): 128 s on 8 vCPUs (Intel Xeon).", "the phases, bands and saddle relaxed again in LDA, in our DFT code, with steps from PET-MAD (96 atoms): 1,297 s on 8 vCPUs (Intel Xeon).", "LDA single points in our DFT code, with a search for lower electronic states (96 atoms): 98 s on 8 vCPUs (Intel Xeon).", "HSE06 single points in our DFT code, with a search for lower electronic states (96 atoms): 36 s on one H100."]}